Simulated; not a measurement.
{"formula": "CsRb2Ca2Br7", "space_group": "I4/mmm", "property": "refractive index and optical absorption", "method": {"name": "r²SCAN+rVV10 by independent particles, moved to HSE06's gap, without excitons, local fields, phonons or spin–orbit coupling", "program": "dft", "known_error": "In our tests on 54 crystals with direct gaps over 1.2 eV, it missed the refractive index measured below the gap by 3% on average, while Abbe numbers were about a quarter too high, and absorption near the edge was often only half the measured."}, "notes": ["The onsets rest on HSE06's gap, which is too narrow in such halides, and leave out excitons, which lower a real edge and so take back part of that error. In our tests on five, that gap lay from 1.5 eV under the measured edge of absorption to 0.3 above it.", "The remaining notes are on the crystal's structure and ground state.", "The gap of a halide in r²SCAN+rVV10 is typically 25 to 35% too narrow, by our tests."], "caution": "Some of these results are doubtful; see the notes after them.", "structure": {"cell": {"a": 5.621, "c": 28.267}, "sites": [["Cs", "2a", 0, 0, 0], ["Rb", "4e", 0, 0, 0.1808], ["Ca", "4e", 0, 0, 0.3983], ["Br", "2b", 0, 0, 0.5], ["Br", "4e", 0, 0, 0.2989], ["Br", "8g", 0, 0.5, 0.0979]], "relaxed_in": "r²SCAN+rVV10", "starting_structure": "a calculated one, made by putting other elements into a structure from the Materials Project or the Crystallography Open Database and relaxing it with the learned potential PET-OMat"}, "values": {"refractive_index_at_long_wavelengths": 1.69, "electronic_permittivity": 2.85, "refractive_index_at_589_nm": 1.72, "birefringence_at_long_wavelengths": 0.004, "birefringence_at_589_nm": 0.004, "abbe_number": 35, "onset_of_direct_absorption_at_1_per_μm_eV": 5.7, "onset_above_band_gap_eV": 0.23, "onset_of_direct_absorption_at_10_per_μm_eV": 6.3, "direct_absorption_at_589_nm_per_μm": 0, "efficiency_of_an_ideal_solar_cell_0.5_μm_thick_by_direct_absorption_percent": 0.0}, "ground_state": {"method": "r²SCAN+rVV10", "program": "dft", "energy_above_hull_meV_per_atom": 19, "magnetic_order": "none"}, "notes_on_the_results": {"notes": ["Every transition is moved up by 0.58 eV, which makes the least direct gap 5.66 eV, as in HSE06. The band gap in HSE06 is 5.47 eV, and without phonons nothing is absorbed between the two.", "The transition across r²SCAN+rVV10's least direct gap, at Γ, is allowed: its Kane energy 2|p|²/m is 3.96 eV, as a mean over polarisations (5.9 across c and 0.00 along c). That is summed over the 2 transitions within about 0.03 eV of the lowest. Another strong transition lies only 0.06 eV higher, and isn't counted.", "The polarisations' onsets lie close together: their spread, from where one reaches 1 per μm to where all do, is 0.06 eV.", "Up to 13 eV, the mean ε₂, smoothed by 0.1 eV, has peaks of 4.1 at 7.2 eV and 4.1 at 9.6 eV.", "Spin–orbit coupling, which is left out, narrows the band gap by 0.07 eV, and may move the onsets by as much."]}, "run_times": {"this_property": ["HSE06 single point with band energies (12 atoms, 25 k-points, bands at 4 k-points): 49 s on 16 vCPUs (Intel Xeon).", "r²SCAN+rVV10 single point with independent-particle optics (12 atoms, 49 k-points, 134 bands, k·p interpolation between the k-points): 2.0 min on 4 vCPUs (Intel Xeon).", "r²SCAN+rVV10 single point with independent-particle optics (12 atoms, 49 k-points, 1 k-point for the optics, 51 empty bands): 33 s on 4 vCPUs (Intel Xeon).", "Together these used 23 vCPU-minutes."]}}